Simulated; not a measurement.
{"material": "NbC on SiGe(110)", "family": "metallic compounds on silicon and germanium", "design": {"semiconductor": "SiGe", "face": "(110)", "contact": "NbC"}, "name": "NbC on SiGe(110)", "semiconductor": "SiGe", "semiconductor_face": "(110)", "contact": "NbC", "contact_structure": "rock salt", "contact_space_group": "Fm-3m", "spin": "none, so any magnetic order is left out", "terminating_element": null, "segregated_element": null, "method": "Periodic cells of alternating semiconductor and contact, each with two interfaces and its own orientation of the contact, which takes the strain. The learned potential PET-MAD chose each cell's endings and arrangement. Our DFT code then relaxed all but the semiconductor's middle in r²SCAN (PAW, 480 eV). A barrier joins r²SCAN's Fermi level to the bulk's HSE06 band edges through the electrostatic potential in that middle, with spin–orbit coupling in the valence edge. It and the interface energy are means of the cell's two interfaces. The interface energy is against the bulk semiconductor and the strained contact, whose strain energy is the learned potential's, at the chemical potentials given, and against the pure element for any added atoms. A relaxation has settled once its forces are under 0.12 eV/Å and the next step promises under 0.03 eV, or once they are under 0.35 eV/Å and two steps have gained under 0.03 eV.", "check_against_measurements": {"summary": "This method failed its comparison with measurements on such contacts. Against published barriers of 12 compound contacts on Si and Ge, half of them sputtered nitrides and most with one reading, it was 0.30 eV off (root mean square). The difference between two contacts was 0.36 eV off, which is worse than the 0.26 eV of predicting none, and had the right sign in only 7 of 18 pairs that differ by 0.2 eV or more. Three of the nitrides, including the worst miss, had an amorphous layer at the interface, which the calculation lacks, but it fails without them too. SiGe and interface energies are unchecked. So these values are this method's, and aren't known to be a real contact's.", "properties": {}}, "notes": ["every interface is clean and at 0 K; the search lets the outer 3 to 4 Å of each crystal mix, which for a reactive metal can take up most or all of the contact, as that may be only 11 Å thick", "the search is short and can miss the lowest arrangement, and the barriers have no image lowering or band bending", "the k-mesh is shifted to leave out the zone's centre, so states at a band's very edge aren't sampled; a negative barrier means that the Fermi level lies in the band, and its size is rough", "VASP supplied the band edges' small steps from the k-mesh to the true extrema, and the spin–orbit shift", "SiGe is an ordered crystal, which stands for the alloy with equal parts"], "electron_barrier_eV": 0.67, "hole_barrier_eV": 0.37, "hse06_band_gap_eV": 1.03, "interface_energy_J_per_m2": 0.71, "values_are": "means over the cells", "cells_without_a_result": 0, "barrier_standard_error_eV": 0.19, "barrier_standard_error_is": "from these cells' scatter", "chemical_potentials_against_the_elements_eV": {"Si": 0.01, "Ge": 0.01, "Nb": -0.69, "C": -0.69}, "cells": [{"contact_face": "(111)", "contact_strains_percent": [1.0, -1.0], "area_angstrom2": 87.0, "formula": "C50Ge52Nb60Si52", "electron_barrier_eV": 0.47, "hole_barrier_eV": 0.56, "interface_energy_J_per_m2": 0.49, "k_mesh": [6, 2, 1], "largest_force_eV_per_angstrom": 0.111, "relaxation_settled": true, "thickest_mixed_layer_angstrom": 0.0, "contact_atoms": 110, "contact_atoms_over_3.6_angstrom_from_the_semiconductors": 77, "structure_from_the_learned_potential": {"lattice_angstrom": [[0.0, 5.545, 0.0], [-15.682, 0.0, 0.0], [5.467, 0.934, 40.862]], "species": ["Nb", "Nb", "Nb", "Nb", "Nb", "Nb", "Nb", "Nb", "Nb", "Nb", "C", "C", "C", "C", "C", "C", "C", "C", "C", "C", "Nb", "Nb", "Nb", "Nb", "Nb", "Nb", "Nb", "Nb", "Nb", "Nb", "Si", "Si", "Ge", "Ge", "Si", "Si", "Ge", "Ge", "Ge", "Ge", "Si", "Si", "Ge", "Ge", "Si", "Si", "Si", "Si", "Ge", "Ge", "Si", "Si", "Ge", "Ge", "Si", "Si", "Si", "Si", "Ge", "Ge", "Ge", "Ge", "Si", "Si", "Si", "Si", "Ge", "Ge", "Ge", "Ge", "Si", "Si", "Si", "Si", "Ge", "Ge", "Ge", "Ge", "Si", "Si", "Si", "Si", "Ge", "Ge", "Ge", "Ge", "Si", "Si", "Si", "Si", "Ge", "Ge", "Ge", "Ge", "Si", "Si", "Si", "Si", "Ge", "Ge", "Ge", "Ge", "Si", "Si", "Si", "Si", "Ge", "Ge", "Ge", "Ge", "Ge", "Ge", "Si", "Si", "Ge", "Ge", "Si", "Si", "Si", "Si", "Ge", "Ge", "Si", "Si", "Ge", "Ge", "Ge", "Ge", "Si", "Si", "Si", "Si", "Ge", "Ge", "Nb", "Nb", "Nb", "Nb", "Nb", "Nb", "Nb", "Nb", "Nb", "Nb", "C", "C", "C", "C", "C", "C", "C", "C", "C", "C", "Nb", "Nb", "Nb", "Nb", "Nb", "Nb", "Nb", "Nb", "Nb", "Nb", "C", "C", "C", "C", "C", "C", "C", "C", "C", "C", "Nb", "Nb", "Nb", "Nb", "Nb", "Nb", "Nb", "Nb", "Nb", "Nb", "C", "C", "C", "C", "C", "C", "C", "C", "C", "C", "Nb", "Nb", "Nb", "Nb", "Nb", "Nb", "Nb", "Nb", "Nb", "Nb", "C", "C", "C", "C", "C", "C", "C", "C", "C", "C"], "cartesian_positions_angstrom": [[-0.757, 1.589, -16.517], [-7.05, 1.59, -16.515], [-8.605, 4.409, -16.509], [-14.884, 4.41, -16.511], [-3.903, 1.565, -16.496], [-10.204, 1.641, -16.48], [-13.282, 1.641, -16.484], [-5.446, 4.393, -16.486], [-2.36, 4.394, -16.485], [-11.743, 4.44, -16.453], [-2.357, 2.474, -15.245], [-5.45, 2.474, -15.244], [-14.88, 2.536, -15.213], [-7.018, 5.337, -15.201], [-0.788, 5.337, -15.204], [-8.611, 2.536, -15.205], [-13.341, 5.362, -15.163], [-10.149, 5.362, -15.158], [-11.745, 2.584, -15.136], [-3.903, 5.304, -15.13], [-7.01, 3.449, -14.138], [-0.797, 3.449, -14.139], [-10.141, 3.504, -14.016], [-13.353, 3.505, -14.022], [-8.606, 0.716, -14.026], [-14.886, 0.72, -14.029], [-3.905, 3.397, -13.977], [-11.747, 0.708, -13.946], [-2.328, 0.709, -13.963], [-5.476, 0.707, -13.962], [-13.068, 1.946, -11.972], [-10.454, 1.952, -11.967], [-0.141, 4.703, -11.999], [-7.68, 4.678, -11.993], [-5.742, 2.798, -11.95], [-2.066, 2.809, -11.952], [-11.752, 4.182, -11.882], [-3.912, 4.659, -11.748], [-5.888, 1.556, -9.846], [-1.94, 1.559, -9.847], [-7.801, 5.601, -9.83], [-0.03, 5.602, -9.826], [-13.648, 1.236, -9.773], [-9.864, 1.236, -9.773], [-11.756, 5.298, -9.733], [-3.914, 0.199, -9.704], [-13.734, 2.715, -7.875], [-9.781, 2.714, -7.874], [-15.671, 4.171, -7.878], [-7.843, 4.172, -7.879], [-5.872, 2.845, -7.839], [-1.962, 2.845, -7.838], [-3.915, 4.236, -7.819], [-11.756, 4.027, -7.765], [-11.76, -0.013, -5.887], [-7.837, -0.007, -5.893], [-3.919, 0.039, -5.856], [0.0, -0.006, -5.893], [-13.73, 1.371, -5.884], [-9.786, 1.37, -5.883], [-5.885, 1.409, -5.898], [-1.95, 1.408, -5.898], [-9.802, 2.772, -3.921], [-5.881, 2.772, -3.921], [-1.96, 2.772, -3.921], [-13.722, 2.772, -3.921], [-11.762, 4.158, -3.921], [-7.841, 4.158, -3.921], [-3.921, 4.158, -3.921], [0.0, 4.158, -3.921], [-7.841, 0.0, -1.96], [-3.921, 0.0, -1.96], [0.0, 0.0, -1.96], [-11.762, 0.0, -1.96], [-9.802, 1.386, -1.96], [-5.881, 1.386, -1.96], [-1.96, 1.386, -1.96], [-13.722, 1.386, -1.96], [-5.881, 2.772, 0.0], [-1.96, 2.772, 0.0], [-13.722, 2.772, 0.0], [-9.802, 2.772, 0.0], [-7.841, 4.158, 0.0], [-3.921, 4.158, 0.0], [0.0, 4.158, 0.0], [-11.762, 4.158, 0.0], [-3.921, 0.0, 1.96], [0.0, 0.0, 1.96], [-11.762, 0.0, 1.96], [-7.841, 0.0, 1.96], [-5.881, 1.386, 1.96], [-1.96, 1.386, 1.96], [-13.722, 1.386, 1.96], [-9.802, 1.386, 1.96], [-1.96, 2.772, 3.921], [-13.722, 2.772, 3.921], [-9.802, 2.772, 3.921], [-5.881, 2.772, 3.921], [-3.921, 4.158, 3.921], [0.0, 4.158, 3.921], [-11.762, 4.158, 3.921], [-7.841, 4.158, 3.921], [-0.004, 0.041, 5.856], [-11.767, -0.012, 5.896], [-7.845, -0.018, 5.89], [-3.923, -0.011, 5.895], [-1.97, 1.406, 5.894], [-13.716, 1.406, 5.895], [-9.817, 1.367, 5.882], [-5.87, 1.368, 5.882], [-7.846, 4.009, 7.76], [-15.686, 4.239, 7.82], [-1.956, 2.85, 7.827], [-13.738, 2.849, 7.828], [-3.93, 4.169, 7.883], [-11.762, 4.167, 7.885], [-9.827, 2.701, 7.879], [-5.866, 2.702, 7.879], [-15.69, 0.19, 9.713], [-7.849, 5.27, 9.73], [-5.951, 1.208, 9.773], [-9.743, 1.21, 9.774], [-3.866, 5.607, 9.83], [-11.827, 5.606, 9.831], [-1.964, 1.568, 9.826], [-13.729, 1.566, 9.827], [-15.678, 4.731, 11.811], [-7.847, 4.135, 11.865], [-13.865, 2.758, 11.96], [-9.111, 1.913, 11.961], [-6.576, 1.918, 11.959], [-1.827, 2.752, 11.963], [-3.639, 4.732, 12.006], [-12.037, 4.73, 12.008], [-1.608, 0.642, 13.936], [-14.081, 0.642, 13.939], [-7.844, 0.632, 13.946], [-15.686, 3.337, 13.961], [-10.907, 0.67, 14.026], [-4.781, 0.667, 14.026], [-9.434, 3.463, 14.025], [-6.258, 3.464, 14.026], [-12.533, 3.384, 14.118], [-3.154, 3.385, 14.118], [-15.686, 1.498, 15.108], [-1.571, 4.335, 15.138], [-14.117, 4.334, 15.139], [-3.158, 1.505, 15.169], [-12.532, 1.504, 15.172], [-9.39, 1.604, 15.208], [-6.298, 1.602, 15.208], [-7.845, 4.337, 15.222], [-10.966, 4.396, 15.23], [-4.725, 4.396, 15.23], [-15.684, 5.238, 16.412], [-7.842, 2.485, 16.463], [-14.14, 2.455, 16.473], [-1.546, 2.454, 16.471], [-3.122, 5.269, 16.492], [-12.561, 5.266, 16.494], [-6.299, 5.307, 16.516], [-9.39, 5.306, 16.514], [-10.982, 2.494, 16.514], [-4.704, 2.495, 16.513], [-12.566, 3.411, 17.811], [-10.989, 0.652, 17.828], [-15.684, 3.419, 17.791], [-14.134, 0.641, 17.813], [-3.121, 3.412, 17.806], [-1.552, 0.641, 17.809], [-6.278, 3.438, 17.816], [-4.698, 0.654, 17.826], [-9.406, 3.438, 17.816], [-7.841, 0.68, 17.85], [-15.687, 1.588, 19.132], [-14.128, 4.348, 19.124], [-3.135, 1.592, 19.135], [-1.562, 4.347, 19.117], [-6.27, 1.61, 19.146], [-4.694, 4.36, 19.134], [-9.413, 1.601, 19.14], [-7.841, 4.365, 19.15], [-12.553, 1.592, 19.14], [-10.99, 4.353, 19.134], [-14.119, 2.51, 20.435], [-12.55, 5.284, 20.422], [-1.576, 2.521, 20.434], [-15.691, 5.288, 20.424], [-4.694, 2.527, 20.437], [-3.137, 5.291, 20.42], [-7.845, 2.528, 20.438], [-6.263, 5.296, 20.418], [-10.982, 2.526, 20.436], [-9.416, 5.296, 20.421], [-1.575, 0.678, 21.706], [-15.685, 3.454, 21.717], [-4.71, 0.687, 21.729], [-3.134, 3.476, 21.731], [-7.835, 0.683, 21.721], [-6.27, 3.473, 21.726], [-10.977, 0.684, 21.711], [-9.412, 3.476, 21.727], [-14.119, 0.663, 21.71], [-12.554, 3.46, 21.725], [-15.691, 1.597, 23.024], [-14.12, 4.361, 23.048], [-3.154, 1.624, 23.031], [-1.561, 4.394, 23.047], [-6.275, 1.623, 23.033], [-4.716, 4.403, 23.057], [-9.395, 1.624, 23.026], [-7.832, 4.403, 23.053], [-12.546, 1.597, 23.023], [-10.99, 4.394, 23.044]]}, "structure_relaxed_in_r2scan": {"lattice_angstrom": [[0.0, 5.545, 0.0], [-15.682, 0.0, 0.0], [5.486, 0.853, 40.87]], "species": ["Nb", "Nb", "Nb", "Nb", "Nb", "Nb", "Nb", "Nb", "Nb", "Nb", "C", "C", "C", "C", "C", "C", "C", "C", "C", "C", "Nb", "Nb", "Nb", "Nb", "Nb", "Nb", "Nb", "Nb", "Nb", "Nb", "Si", "Si", "Ge", "Ge", "Si", "Si", "Ge", "Ge", "Ge", "Ge", "Si", "Si", "Ge", "Ge", "Si", "Si", "Si", "Si", "Ge", "Ge", "Si", "Si", "Ge", "Ge", "Si", "Si", "Si", "Si", "Ge", "Ge", "Ge", "Ge", "Si", "Si", "Si", "Si", "Ge", "Ge", "Ge", "Ge", "Si", "Si", "Si", "Si", "Ge", "Ge", "Ge", "Ge", "Si", "Si", "Si", "Si", "Ge", "Ge", "Ge", "Ge", "Si", "Si", "Si", "Si", "Ge", "Ge", "Ge", "Ge", "Si", "Si", "Si", "Si", "Ge", "Ge", "Ge", "Ge", "Si", "Si", "Si", "Si", "Ge", "Ge", "Ge", "Ge", "Ge", "Ge", "Si", "Si", "Ge", "Ge", "Si", "Si", "Si", "Si", "Ge", "Ge", "Si", "Si", "Ge", "Ge", "Ge", "Ge", "Si", "Si", "Si", "Si", "Ge", "Ge", "Nb", "Nb", "Nb", "Nb", "Nb", "Nb", "Nb", "Nb", "Nb", "Nb", "C", "C", "C", "C", "C", "C", "C", "C", "C", "C", "Nb", "Nb", "Nb", "Nb", "Nb", "Nb", "Nb", "Nb", "Nb", "Nb", "C", "C", "C", "C", "C", "C", "C", "C", "C", "C", "Nb", "Nb", "Nb", "Nb", "Nb", "Nb", "Nb", "Nb", "Nb", "Nb", "C", "C", "C", "C", "C", "C", "C", "C", "C", "C", "Nb", "Nb", "Nb", "Nb", "Nb", "Nb", "Nb", "Nb", "Nb", "Nb", "C", "C", "C", "C", "C", "C", "C", "C", "C", "C"], "cartesian_positions_angstrom": [[-0.771, 1.556, -16.51], [-7.063, 1.552, -16.515], [-8.623, 4.363, -16.526], [-14.895, 4.364, -16.525], [-3.92, 1.542, -16.509], [-10.201, 1.603, -16.508], [-13.317, 1.604, -16.504], [-5.47, 4.348, -16.51], [-2.362, 4.35, -16.504], [-11.759, 4.389, -16.514], [-2.358, 2.474, -15.248], [-5.479, 2.475, -15.248], [-14.896, 2.524, -15.235], [-7.042, 5.297, -15.233], [-0.792, 5.298, -15.231], [-8.621, 2.523, -15.236], [-13.343, 5.31, -15.215], [-10.173, 5.31, -15.214], [-11.758, 2.545, -15.222], [-3.919, 5.266, -15.18], [-7.054, 3.449, -14.117], [-0.78, 3.45, -14.115], [-10.187, 3.446, -14.06], [-13.33, 3.445, -14.061], [-8.646, 0.694, -14.048], [-14.872, 0.692, -14.046], [-3.917, 3.36, -14.007], [-11.758, 0.662, -13.996], [-2.362, 0.682, -13.988], [-5.475, 0.679, -13.988], [-13.273, 1.822, -12.07], [-10.245, 1.82, -12.07], [-0.1, 4.823, -12.016], [-7.762, 4.814, -12.017], [-5.764, 2.652, -12.0], [-2.078, 2.653, -12.001], [-11.76, 4.187, -11.943], [-3.928, 4.661, -11.804], [-5.875, 1.529, -9.826], [-1.968, 1.534, -9.825], [-7.807, 5.588, -9.778], [-0.037, 5.592, -9.777], [-13.645, 1.254, -9.778], [-9.879, 1.254, -9.778], [-11.762, 5.303, -9.75], [-3.92, 0.138, -9.694], [-13.725, 2.713, -7.858], [-9.8, 2.712, -7.857], [-15.678, 4.153, -7.85], [-7.848, 4.152, -7.85], [-5.873, 2.822, -7.82], [-1.97, 2.823, -7.819], [-3.922, 4.215, -7.797], [-11.763, 4.043, -7.768], [-11.762, -0.012, -5.886], [-7.847, -0.009, -5.885], [-3.921, 0.036, -5.849], [0.005, -0.008, -5.885], [-13.731, 1.372, -5.874], [-9.794, 1.372, -5.874], [-5.891, 1.398, -5.881], [-1.952, 1.398, -5.88], [-9.802, 2.772, -3.921], [-5.881, 2.772, -3.921], [-1.96, 2.772, -3.921], [-13.722, 2.772, -3.921], [-11.762, 4.158, -3.921], [-7.841, 4.158, -3.921], [-3.921, 4.158, -3.921], [0.0, 4.158, -3.921], [-7.841, 0.0, -1.96], [-3.921, 0.0, -1.96], [0.0, 0.0, -1.96], [-11.762, 0.0, -1.96], [-9.802, 1.386, -1.96], [-5.881, 1.386, -1.96], [-1.96, 1.386, -1.96], [-13.722, 1.386, -1.96], [-5.881, 2.772, 0.0], [-1.96, 2.772, 0.0], [-13.722, 2.772, 0.0], [-9.802, 2.772, 0.0], [-7.841, 4.158, 0.0], [-3.921, 4.158, 0.0], [0.0, 4.158, 0.0], [-11.762, 4.158, 0.0], [-3.921, 0.0, 1.96], [0.0, 0.0, 1.96], [-11.762, 0.0, 1.96], [-7.841, 0.0, 1.96], [-5.881, 1.386, 1.96], [-1.96, 1.386, 1.96], [-13.722, 1.386, 1.96], [-9.802, 1.386, 1.96], [-1.96, 2.772, 3.921], [-13.722, 2.772, 3.921], [-9.802, 2.772, 3.921], [-5.881, 2.772, 3.921], [-3.921, 4.158, 3.921], [0.0, 4.158, 3.921], [-11.762, 4.158, 3.921], [-7.841, 4.158, 3.921], [0.001, 0.042, 5.849], [-11.754, -0.013, 5.889], [-7.841, -0.024, 5.893], [-3.927, -0.013, 5.888], [-1.971, 1.396, 5.877], [-13.71, 1.396, 5.877], [-9.811, 1.365, 5.874], [-5.872, 1.363, 5.874], [-7.84, 4.005, 7.767], [-15.681, 4.222, 7.795], [-1.947, 2.846, 7.79], [-13.731, 2.848, 7.789], [-3.93, 4.153, 7.863], [-11.751, 4.157, 7.865], [-9.815, 2.689, 7.866], [-5.866, 2.688, 7.865], [-15.679, 0.13, 9.697], [-7.84, 5.275, 9.734], [-5.926, 1.201, 9.778], [-9.753, 1.202, 9.78], [-3.815, 5.59, 9.791], [-11.866, 5.595, 9.794], [-1.925, 1.542, 9.761], [-13.756, 1.55, 9.764], [-15.664, 4.999, 11.97], [-7.836, 4.115, 11.908], [-13.84, 2.385, 12.035], [-9.163, 1.871, 11.991], [-6.51, 1.863, 11.994], [-1.855, 2.353, 12.037], [-3.479, 4.904, 12.037], [-12.216, 4.908, 12.037], [-1.576, 0.573, 13.985], [-14.103, 0.576, 13.986], [-7.842, 0.622, 14.007], [-15.682, 3.302, 13.98], [-10.944, 0.58, 14.054], [-4.742, 0.582, 14.053], [-9.38, 3.363, 14.101], [-6.301, 3.363, 14.099], [-12.533, 3.332, 14.086], [-3.147, 3.329, 14.081], [-15.681, 1.459, 15.186], [-1.582, 4.246, 15.186], [-14.1, 4.246, 15.191], [-3.154, 1.471, 15.208], [-12.528, 1.474, 15.211], [-9.381, 1.541, 15.265], [-6.301, 1.541, 15.263], [-7.842, 4.291, 15.278], [-10.96, 4.298, 15.236], [-4.72, 4.297, 15.235], [-15.68, 5.179, 16.467], [-7.838, 2.426, 16.573], [-14.124, 2.393, 16.502], [-1.56, 2.392, 16.498], [-3.134, 5.211, 16.509], [-12.548, 5.209, 16.514], [-6.274, 5.226, 16.523], [-9.412, 5.227, 16.524], [-10.985, 2.448, 16.526], [-4.698, 2.452, 16.528], [-12.554, 3.347, 17.829], [-10.989, 0.581, 17.834], [-15.683, 3.346, 17.808], [-14.123, 0.576, 17.815], [-3.127, 3.35, 17.825], [-1.56, 0.575, 17.814], [-6.264, 3.368, 17.84], [-4.691, 0.584, 17.832], [-9.417, 3.368, 17.846], [-7.842, 0.594, 17.852], [-15.684, 1.492, 19.179], [-14.114, 4.27, 19.18], [-3.13, 1.502, 19.194], [-1.564, 4.263, 19.168], [-6.269, 1.521, 19.2], [-4.708, 4.274, 19.186], [-9.412, 1.512, 19.206], [-7.836, 4.295, 19.195], [-12.55, 1.5, 19.192], [-10.982, 4.272, 19.19], [-14.116, 2.429, 20.436], [-12.547, 5.201, 20.434], [-1.565, 2.434, 20.434], [-15.685, 5.198, 20.427], [-4.696, 2.439, 20.44], [-3.131, 5.207, 20.43], [-7.842, 2.444, 20.447], [-6.268, 5.214, 20.438], [-10.984, 2.436, 20.443], [-9.413, 5.209, 20.438], [-1.558, 0.598, 21.677], [-15.687, 3.358, 21.684], [-4.703, 0.602, 21.679], [-3.132, 3.381, 21.68], [-7.836, 0.6, 21.688], [-6.27, 3.368, 21.689], [-10.988, 0.597, 21.678], [-9.409, 3.378, 21.686], [-14.118, 0.583, 21.674], [-12.548, 3.366, 21.694], [-15.683, 1.502, 23.044], [-14.114, 4.27, 23.049], [-3.137, 1.522, 23.039], [-1.566, 4.29, 23.04], [-6.271, 1.52, 23.043], [-4.708, 4.296, 23.039], [-9.406, 1.522, 23.042], [-7.834, 4.296, 23.042], [-12.548, 1.502, 23.044], [-10.982, 4.29, 23.044]]}}, {"contact_face": "(110)", "contact_strains_percent": [1.0, 1.0], "area_angstrom2": 43.5, "formula": "C19Ge27Nb25Si26", "electron_barrier_eV": 0.86, "hole_barrier_eV": 0.18, "interface_energy_J_per_m2": 0.92, "k_mesh": [6, 4, 1], "largest_force_eV_per_angstrom": 0.107, "relaxation_settled": true, "thickest_mixed_layer_angstrom": 0.8, "contact_atoms": 44, "contact_atoms_over_3.6_angstrom_from_the_semiconductors": 25, "structure_from_the_learned_potential": {"lattice_angstrom": [[0.0, 5.545, 0.0], [-7.841, 0.0, 0.0], [-3.566, 2.585, 38.382]], "species": ["C", "C", "C", "Nb", "Nb", "Nb", "Nb", "Nb", "Nb", "C", "C", "C", "Nb", "Nb", "Nb", "Si", "Ge", "Si", "Ge", "Ge", "Si", "Ge", "Si", "Si", "Ge", "Si", "Ge", "Si", "Si", "Ge", "Ge", "Si", "Si", "Ge", "Ge", "Si", "Si", "Ge", "Ge", "Si", "Si", "Ge", "Ge", "Si", "Si", "Ge", "Ge", "Si", "Si", "Ge", "Ge", "Si", "Si", "Ge", "Ge", "Ge", "Ge", "Si", "Si", "Ge", "Ge", "Si", "Si", "Ge", "Ge", "Si", "Nb", "Ge", "Si", "Nb", "Nb", "Nb", "C", "C", "C", "C", "Nb", "Nb", "Nb", "Nb", "Nb", "Nb", "C", "C", "C", "Nb", "Nb", "Nb", "C", "C", "C", "Nb", "Nb", "Nb", "C", "C", "C"], "cartesian_positions_angstrom": [[-2.945, 0.646, -16.462], [-5.578, 4.321, -16.461], [-0.306, 2.515, -16.458], [-1.638, 4.356, -16.414], [-6.855, 0.652, -16.412], [-4.244, 2.489, -16.404], [-4.258, 5.252, -14.982], [-6.871, 3.414, -14.981], [-1.611, 1.601, -14.956], [-2.954, 3.417, -14.885], [-0.341, 5.259, -14.846], [-5.523, 1.586, -14.843], [-1.778, 4.474, -13.457], [-6.856, 0.668, -13.428], [-4.112, 2.355, -13.429], [-1.076, 2.151, -12.341], [-4.538, 4.773, -12.253], [-6.136, 2.556, -11.7], [-7.665, 4.353, -11.624], [-1.903, 1.38, -10.017], [-3.95, 5.595, -10.002], [-5.892, 1.401, -9.631], [0.007, 5.541, -9.602], [-1.977, 2.741, -7.974], [-3.891, 4.198, -7.97], [-5.849, 2.822, -7.758], [-0.021, 4.112, -7.737], [-3.897, -0.023, -5.928], [-0.02, 0.025, -5.851], [-5.855, 1.37, -5.858], [-1.979, 1.415, -5.929], [-1.96, 2.772, -3.921], [-5.881, 2.772, -3.921], [-3.921, 4.158, -3.921], [0.0, 4.158, -3.921], [0.0, 0.0, -1.96], [-3.921, 0.0, -1.96], [-1.96, 1.386, -1.96], [-5.881, 1.386, -1.96], [-5.881, 2.772, 0.0], [-1.96, 2.772, 0.0], [0.0, 4.158, 0.0], [-3.921, 4.158, 0.0], [-3.921, 0.0, 1.96], [0.0, 0.0, 1.96], [-5.881, 1.386, 1.96], [-1.96, 1.386, 1.96], [-1.96, 2.772, 3.921], [-5.881, 2.772, 3.921], [-3.921, 4.158, 3.921], [0.0, 4.158, 3.921], [-0.005, -0.004, 5.887], [-3.924, -0.003, 5.891], [-1.965, 1.394, 5.895], [-5.882, 1.381, 5.878], [-7.834, 4.147, 7.843], [-3.939, 4.159, 7.865], [-1.968, 2.796, 7.853], [-5.882, 2.756, 7.845], [-1.945, 1.331, 9.74], [-5.94, 1.332, 9.782], [-3.919, 5.52, 9.852], [-0.042, 5.422, 9.872], [-6.264, 2.831, 11.795], [-3.217, 4.461, 11.936], [-1.814, 2.256, 11.956], [-0.388, 4.593, 12.367], [-6.34, 0.644, 13.16], [-3.989, 2.232, 13.158], [-5.217, 4.169, 14.095], [-2.484, 0.367, 14.098], [-0.123, 2.384, 14.125], [-1.356, 4.114, 14.147], [-3.902, 5.081, 15.534], [-6.509, 3.221, 15.537], [-1.302, 1.38, 15.615], [-7.804, 5.093, 15.612], [-5.191, 1.397, 15.616], [-2.556, 3.269, 15.68], [-5.204, 4.153, 17.119], [-2.633, 0.474, 17.137], [-7.776, 2.312, 17.139], [-6.472, 0.478, 17.154], [-1.268, 4.172, 17.172], [-3.934, 2.297, 17.179], [-7.805, 5.103, 18.739], [-5.208, 1.389, 18.741], [-2.607, 3.215, 18.745], [-1.282, 1.387, 18.739], [-6.506, 3.242, 18.765], [-3.904, 5.074, 18.757], [-7.832, 2.305, 20.336], [-5.2, 4.169, 20.345], [-2.58, 0.462, 20.329], [-1.279, 4.158, 20.326], [-6.511, 0.464, 20.341], [-3.892, 2.309, 20.346]]}, "structure_relaxed_in_r2scan": {"lattice_angstrom": [[0.0, 5.545, 0.0], [-7.841, 0.0, 0.0], [-3.566, 2.643, 38.404]], "species": ["C", "C", "C", "Nb", "Nb", "Nb", "Nb", "Nb", "Nb", "C", "C", "C", "Nb", "Nb", "Nb", "Si", "Ge", "Si", "Ge", "Ge", "Si", "Ge", "Si", "Si", "Ge", "Si", "Ge", "Si", "Si", "Ge", "Ge", "Si", "Si", "Ge", "Ge", "Si", "Si", "Ge", "Ge", "Si", "Si", "Ge", "Ge", "Si", "Si", "Ge", "Ge", "Si", "Si", "Ge", "Ge", "Si", "Si", "Ge", "Ge", "Ge", "Ge", "Si", "Si", "Ge", "Ge", "Si", "Si", "Ge", "Ge", "Si", "Nb", "Ge", "Si", "Nb", "Nb", "Nb", "C", "C", "C", "C", "Nb", "Nb", "Nb", "Nb", "Nb", "Nb", "C", "C", "C", "Nb", "Nb", "Nb", "C", "C", "C", "Nb", "Nb", "Nb", "C", "C", "C"], "cartesian_positions_angstrom": [[-2.964, 0.621, -16.471], [-5.587, 4.294, -16.466], [-0.334, 2.486, -16.464], [-1.656, 4.339, -16.482], [-6.883, 0.621, -16.448], [-4.262, 2.451, -16.453], [-4.277, 5.192, -14.974], [-6.891, 3.391, -14.965], [-1.623, 1.595, -14.958], [-2.967, 3.38, -14.9], [-0.382, 5.238, -14.896], [-5.528, 1.544, -14.908], [-1.702, 4.388, -13.495], [-6.878, 0.641, -13.495], [-4.253, 2.383, -13.481], [-0.929, 2.15, -12.332], [-4.778, 4.748, -12.247], [-6.22, 2.457, -11.682], [-7.632, 4.4, -11.592], [-1.91, 1.395, -10.043], [-3.957, 5.575, -9.996], [-5.889, 1.387, -9.597], [-0.008, 5.557, -9.559], [-1.985, 2.724, -7.965], [-3.888, 4.198, -7.961], [-5.85, 2.826, -7.748], [-0.036, 4.101, -7.725], [-3.903, -0.02, -5.923], [-0.021, 0.022, -5.847], [-5.86, 1.371, -5.855], [-1.985, 1.404, -5.923], [-1.96, 2.772, -3.921], [-5.881, 2.772, -3.921], [-3.921, 4.158, -3.921], [0.0, 4.158, -3.921], [0.0, 0.0, -1.96], [-3.921, 0.0, -1.96], [-1.96, 1.386, -1.96], [-5.881, 1.386, -1.96], [-5.881, 2.772, 0.0], [-1.96, 2.772, 0.0], [0.0, 4.158, 0.0], [-3.921, 4.158, 0.0], [-3.921, 0.0, 1.96], [0.0, 0.0, 1.96], [-5.881, 1.386, 1.96], [-1.96, 1.386, 1.96], [-1.96, 2.772, 3.921], [-5.881, 2.772, 3.921], [-3.921, 4.158, 3.921], [0.0, 4.158, 3.921], [0.006, 0.001, 5.88], [-3.929, 0.001, 5.886], [-1.963, 1.387, 5.891], [-5.879, 1.386, 5.879], [-7.818, 4.163, 7.836], [-3.941, 4.164, 7.857], [-1.962, 2.818, 7.824], [-5.88, 2.748, 7.854], [-1.92, 1.362, 9.707], [-5.934, 1.3, 9.798], [-3.888, 5.535, 9.83], [-0.064, 5.41, 9.87], [-6.302, 2.824, 11.791], [-3.136, 4.514, 11.896], [-1.789, 2.278, 11.925], [-0.343, 4.568, 12.37], [-6.339, 0.694, 13.192], [-3.911, 2.358, 13.13], [-5.249, 4.183, 14.093], [-2.55, 0.409, 14.136], [-0.096, 2.44, 14.142], [-1.348, 4.175, 14.142], [-3.927, 5.104, 15.567], [-6.519, 3.257, 15.581], [-1.319, 1.402, 15.599], [-7.859, 5.122, 15.648], [-5.235, 1.399, 15.674], [-2.596, 3.265, 15.658], [-5.202, 4.17, 17.137], [-2.629, 0.505, 17.2], [-7.836, 2.342, 17.152], [-6.51, 0.499, 17.168], [-1.294, 4.193, 17.175], [-3.944, 2.324, 17.184], [-7.808, 5.131, 18.744], [-5.234, 1.412, 18.743], [-2.628, 3.242, 18.767], [-1.304, 1.41, 18.769], [-6.529, 3.264, 18.761], [-3.914, 5.106, 18.771], [-7.861, 2.324, 20.336], [-5.209, 4.194, 20.341], [-2.603, 0.49, 20.357], [-1.296, 4.185, 20.324], [-6.53, 0.493, 20.342], [-3.921, 2.341, 20.342]]}}], "notes_on_the_results": {"notes": ["the chemical potentials given are in the middle of the range that the two crystals allow; the search could add or remove atoms at those, as if from a reservoir, and the interface energy includes what that gained; had the two crystals been their only source, with pure elements left over, the same cells would give about 1.4 J/m², or less if those elements reacted in turn"]}, "run_times": ["structure search with the learned potential PET-MAD, 4 runs (97 to 214 atoms): 363 to 801 s each on 16 vCPUs (AMD EPYC, Intel Xeon).", "r²SCAN relaxation in our DFT code, 2 runs (97 to 214 atoms): 141 to 752 s each on 16 vCPUs (AMD EPYC).", "r²SCAN single point in our DFT code (214 atoms): 348 s on 60 vCPUs (AMD EPYC).", "r²SCAN single point in our DFT code (97 atoms): 77 s on 16 vCPUs (AMD EPYC)."]}